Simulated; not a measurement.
{"formula": "C16H12", "space_group": "P2_1/c", "property": "electric field gradients and quadrupole couplings", "method": {"name": "r²SCAN+rVV10", "program": "dft", "known_error": "In our tests on 74 crystals, 83 quadrupole couplings of various elements lay typically 10% from the measured ones, and within 25% four times in five, though small ones can be far off."}, "notes": ["The gradients are for atoms at rest. Vzz is the tensor's principal value of largest size. A coupling is the size of eQVzz/h, for the isotope's tabulated quadrupole moment Q (Stone, IAEA, INDC(NDS)-0833, 2021). A site's number counts its element's sites in the structure's order.", "Our tests had no ²H. Where water or a CH₃, NH₃ or NH₄ group turns, a measured coupling is an average, and can be far smaller.", "The remaining notes are on the crystal's structure and ground state.", "In a crystal of molecules, the gap in r²SCAN+rVV10 was typically 35 to 45% narrower than by G₀W₀ in our tests."], "caution": "Some of these results are doubtful; see the notes after them.", "values": {"sites": {"C1": {"Vzz_1e21_V_per_m2": 1.8, "asymmetry": 0.87}, "C2": {"Vzz_1e21_V_per_m2": 0.98, "asymmetry": 0.84}, "C3": {"Vzz_1e21_V_per_m2": 2.69, "asymmetry": 0.49}, "C4": {"Vzz_1e21_V_per_m2": 2.94, "asymmetry": 0.53}, "C5": {"Vzz_1e21_V_per_m2": 2.8, "asymmetry": 0.02}, "C6": {"Vzz_1e21_V_per_m2": 2.8, "asymmetry": 0.06}, "C7": {"Vzz_1e21_V_per_m2": 2.74, "asymmetry": 0.11}, "C8": {"Vzz_1e21_V_per_m2": 2.82, "asymmetry": 0.07}, "H1": {"Vzz_1e21_V_per_m2": 2.75, "asymmetry": 0.01, "Vzz_axis": "towards a neighbouring C", "isotope": "2H", "quadrupole_coupling_size_MHz": 0.19, "highest_NQR_line_MHz": 0.143}, "H2": {"Vzz_1e21_V_per_m2": 2.75, "asymmetry": 0.0, "Vzz_axis": "towards a neighbouring C", "isotope": "2H", "quadrupole_coupling_size_MHz": 0.19, "highest_NQR_line_MHz": 0.143}, "H3": {"Vzz_1e21_V_per_m2": 2.88, "asymmetry": 0.05, "Vzz_axis": "towards a neighbouring C", "isotope": "2H", "quadrupole_coupling_size_MHz": 0.199, "highest_NQR_line_MHz": 0.152}, "H4": {"Vzz_1e21_V_per_m2": 2.87, "asymmetry": 0.06, "Vzz_axis": "towards a neighbouring C", "isotope": "2H", "quadrupole_coupling_size_MHz": 0.198, "highest_NQR_line_MHz": 0.152}, "H5": {"Vzz_1e21_V_per_m2": 2.88, "asymmetry": 0.06, "Vzz_axis": "towards a neighbouring C", "isotope": "2H", "quadrupole_coupling_size_MHz": 0.199, "highest_NQR_line_MHz": 0.152}, "H6": {"Vzz_1e21_V_per_m2": 2.88, "asymmetry": 0.07, "Vzz_axis": "towards a neighbouring C", "isotope": "2H", "quadrupole_coupling_size_MHz": 0.199, "highest_NQR_line_MHz": 0.153}}}, "structure": {"cell": {"a": 12.077, "b": 5.077, "c": 8.672, "beta": 101.07}, "sites": [["C", "4e", 0.0506, 0.0414, 0.0371], ["C", "4e", 0.0902, 0.2615, 0.1576], ["C", "4e", 0.1682, 0.536, 0.5426], ["C", "4e", 0.2082, 0.1604, 0.153], ["C", "4e", 0.2399, 0.7104, 0.4868], ["C", "4e", 0.3212, 0.193, 0.2146], ["C", "4e", 0.3548, 0.6773, 0.5482], ["C", "4e", 0.3944, 0.0185, 0.1586], ["H", "4e", 0.0623, 0.241, 0.2696], ["H", "4e", 0.0725, 0.037, 0.615], ["H", "4e", 0.2112, 0.6361, 0.9017], ["H", "4e", 0.3524, 0.1579, 0.8016], ["H", "4e", 0.4152, 0.6924, 0.009], ["H", "4e", 0.4845, 0.0359, 0.2023]], "relaxed_in": "r²SCAN+rVV10", "starting_structure": "a measured one from the Crystallography Open Database"}, "ground_state": {"method": "r²SCAN+rVV10", "program": "dft", "energy_above_hull_meV_per_atom": 252, "magnetic_order": "none"}, "notes_on_the_results": {"notes": ["Where the asymmetry is near 1, Vzz's sign and axis say little.", "The remaining notes are on the crystal's structure and ground state.", "Its volume ends 7% smaller than in the measured structure from which it began. The calculation leaves out thermal and zero-point expansion."]}, "run_times": {"this_property": ["r²SCAN+rVV10 single point with electric field gradients (56 atoms, 80 k-points): 14 s on 16 vCPUs (Intel Xeon)."]}}